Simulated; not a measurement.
{"formula": "SrCa3Ag", "space_group": "Cm", "property": "Bader charges", "method": {"name": "r²SCAN, with Bader's analysis of the density", "program": "our DFT code", "known_error": "In our tests on over 100 crystals, our DFT code's and VASP's mean charges of an element differed by 0.01 e in the median, and by about 0.3 e at most, in perchlorates, where our DFT code's match a calculation with all the electrons."}, "notes": ["Sites are numbered by element in the order of the structure's list, and are given only where an element's atoms differ by 0.05 e or more.", "A Bader charge is not an oxidation state: in a salt it's usually smaller, and in an alloy it also counts how the atoms share the space.", "Our own script averages the atoms' charges, and gives any maximum of the density on a bond between two like atoms of a non-metal or metalloid to those atoms.", "Electrons between the atoms, as in an electride, count as an atom's unless the density has a maximum there."], "caution": "The crystal's structure or ground state is in some doubt; see the notes after the results.", "values": {"mean_charges_e": {"Sr": 1.02, "Ca": 0.61, "Ag": -2.82}, "charges_of_unlike_sites_e": {"Ca1": 0.91, "Ca2": 0.98, "Ca3": 0.12, "Ca4": 0.98, "Ca5": 0.86, "Ca6": -0.19, "Ag1": -2.67, "Ag2": -2.97}, "mean_basin_volumes_Å3": {"Sr": 28.8, "Ca": 32.5, "Ag": 64.7}, "electrons_outside_the_atoms_per_formula_unit": 0.03}, "structure": {"cell": {"a": 13.733, "b": 4.204, "c": 14.385, "beta": 112.64}, "sites": [["Sr", "2a", 0, 0, 0], ["Sr", "2a", 0.1216, 0, 0.293], ["Ca", "2a", 0.1257, 0, 0.6231], ["Ca", "2a", 0.2409, 0, 0.9015], ["Ca", "2a", 0.4402, 0, 0.3894], ["Ca", "2a", 0.4671, 0, 0.756], ["Ca", "2a", 0.781, 0, 0.1478], ["Ca", "2a", 0.8036, 0, 0.5336], ["Ag", "2a", 0.4415, 0, 0.1473], ["Ag", "2a", 0.7942, 0, 0.7608]], "relaxed_in": "r²SCAN", "starting_structure": "a calculated one from the Alexandria database"}, "ground_state": {"method": "r²SCAN", "program": "our DFT code", "energy_above_hull_meV_per_atom": 22, "magnetic_order": "none"}, "notes_on_the_results": {"notes": ["The density has maxima away from the nuclei, whose 0.03 electrons per formula unit belong to no atom.", "The remaining notes are on the crystal's structure and ground state.", "No moments are counted, by the atomic spheres and the net moment, but the run that gives the ground state's energy is spin-polarised, which the real crystal may not be. Its spin density's absolute value adds up to 0.21 μB per atom. Other results here may be for a state without spin."]}, "run_times": {"this_property": ["Our DFT code, r²SCAN single point with Bader charges (10 atoms, 240 k-points, spin-polarised): 5.2 min on 16 vCPUs (AMD EPYC)."]}}